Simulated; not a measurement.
{"step": "cyclo[CH2CH2CH2CHCHCH]* → chd* + H*", "abbreviations": {"chd": "1,3-cyclohexadiene, C6H8"}, "face": "tetragonal WSi₂(112)", "about": "Part of a network of reactions for the thermal atomic layer deposition of WSi2 on itself. The slab was cut from the crystal at rev-vdW-DF2's lattice (a = 3.226, c = 7.858 Å), and is 8.4 Å thick, with its lowest 57% of atoms held and Si outermost. In rev-vdW-DF2 it had the lowest surface energy of 19 endings of 9 low-index faces that aren't polar, each in its smallest cell, at chemical potentials midway between those of the film's equilibria with its two neighbouring solids. In rev-vdW-DF2's tests of this slab with Cl, CO and an adatom, a finer k-mesh than the energies' moved an energy of adsorption by up to 0.005 eV (0.3%), a wider cell (where the site was the same) by 0.04 eV (2.4%), and more held layers by 0.09 eV (5.5%), where the percentages are of those energies' mean size. Its outer atoms shift off their symmetric places, in patterns that lie within 0.02 eV a cell of one another. The film is taken to be this form of the crystal, though it may grow in another, or be amorphous.", "method": "Plane-wave PAW DFT in our DFT code. rev-vdW-DF2 made the structures and vibrations, from starts that learned potentials proposed, and r²SCAN+rVV10, optB88-vdW and RPBE are single points on those structures. optB88-vdW is close kin to rev-vdW-DF2, so their agreement shows little, and RPBE has no dispersion, so it binds large fragments too weakly. A star marks what is adsorbed. Each fragment is alone in its cell on a clean face, where a film that grows is crowded and rough. Energies are electronic, with no zero-point energy unless they say so. The slab is W24Si60, with its lowest 48 atoms held, in a cell of 1.24 nm² by 25 Å, with a dipole correction. Its k-mesh is 2×2 shifted for structures and 3×3 for energies, which are extrapolated from a Gaussian smearing of 0.2 eV. Each energy had a search for lower electronic states. rev-vdW-DF2's also tested for a magnet, and the other methods have spin only where it found one. Wavenumbers are with the slab held still, so by the reduced mass the stretch of a bond to one of its atoms is too low, by up to about half where that atom is much the lighter. Reactants and products are each at their lowest found, and apart, from runs that aren't among those timed here. Atoms count as bonded within 1.22 times the sum of their covalent radii plus 0.1 Å, and hollows of different stacking aren't told apart.", "search": "The learned potential PET-MAD began 18 scans and 40 guesses with the bonds half made, and refined the lowest, which it also tried at 24 other places. Another learned potential climbed from 32 copies of the lowest tops. DFT tried 3 of the lowest paths, and a lower one may exist. Moves between sites and conformers are taken to be faster than the step. One calculator jumped between all these structures, which is the likely cause of any warning on its trajectory's energy.", "known_errors": ["Against 15 barriers of small molecules on Ru, Rh, Ir and NiAl, derived from measurements (three are those of functionals that match molecular beams, one of them RPBE), the mean absolute error was 0.41 eV (46% of the mean size) in rev-vdW-DF2, 0.50 (55%) in r²SCAN+rVV10, 0.35 (39%) in optB88-vdW and 0.16 (18%) in RPBE. On average rev-vdW-DF2 put the 7 from the gas 0.56 eV (77%) too low, the 5 splittings on the surface 0.29 eV (31%) too low and the 3 recombinations 0.28 eV (22%) too high. In rev-vdW-DF2, 29 differences between them of over 0.2 eV (0.87 on average) were 58% off, and 86% had the right sign. So rev-vdW-DF2 missed our pass mark (0.2 eV and 25%, with differences under 50% off and 85% right in sign). RPBE met it. Trends between faces are barely tested. No measured case had a halogen, a precursor or a large ligand, or was on Mo or a silicide.", "A random 162 steps were searched again on PET-MAD alone, about three times as hard and from another seed. In rev-vdW-DF2 its top was over 0.1 eV lower (about 14% of a typical barrier) in 24, and that much higher in 11. Only 10 of the lower ones were converged saddles that lead to the products, and those were at most 0.5 eV lower.", "As a test of the program alone, VASP made r²SCAN+rVV10 single points on the same structures for 1099 steps of smaller fragments without spin. Its barriers differed from our DFT code's by a mean 0.004 eV (0.6% of their mean size), and by at most 0.03."], "outcome": "The top is a saddle that was converged on DFT's forces, with a negative curvature along its mode. DFT relaxations from its two sides gave the structures before and after it. Those could stop at 0.05 eV/Å, so either may be a shelf and no true minimum.", "top_above_the_reactants_eV": {"rev-vdW-DF2": 0.8, "r²SCAN+rVV10": 0.84, "optB88-vdW": 0.82, "RPBE": 0.89, "range": "0.09 eV, 11% of their mean size (0.04 eV without RPBE)"}, "reaction_energy_eV": {"rev-vdW-DF2": -0.48, "r²SCAN+rVV10": -0.55, "optB88-vdW": -0.45, "RPBE": -0.29, "range": "0.26 eV, 59% of their mean size (0.10 eV without RPBE)", "signs": "agree"}, "rates": {"about": "By transition-state theory, at kT/h over the highest in free energy of the top and the two sides, with no tunnelling, diffusion or count of equivalent paths. Where two fragments meet, a constant is per site, and is to be multiplied by both coverages. The adsorbate's atoms vibrate harmonically on a rigid slab, with imaginary modes and those under 50 cm⁻¹ raised to that, which understates the entropy of what is loosely bound.", "°C": [200, 300, 400], "forward": {"rev-vdW-DF2_zero_point_change_to_the_top_eV": -0.17, "rev-vdW-DF2_prefactor_over_the_top_at_300_°C_per_s": "1.9e+12", "log10_rate_constant_per_s": {"rev-vdW-DF2": [5.6, 6.8, 7.6], "r²SCAN+rVV10": [5.1, 6.4, 7.3], "optB88-vdW": [5.4, 6.6, 7.5], "RPBE": [4.6, 5.9, 6.9], "range": [1.0, 0.9, 0.7], "range_without_RPBE": [0.5, 0.4, 0.3]}}, "backward": {"rev-vdW-DF2_zero_point_change_to_the_top_eV": -0.07, "rev-vdW-DF2_prefactor_over_the_top_at_300_°C_per_s": "2.3e+13", "log10_rate_constant_per_s": {"rev-vdW-DF2": [0.5, 2.8, 4.4], "r²SCAN+rVV10": [-0.8, 1.7, 3.5], "optB88-vdW": [0.6, 2.8, 4.5], "RPBE": [1.4, 3.6, 5.1], "range": [2.2, 1.9, 1.6], "range_without_RPBE": [1.4, 1.1, 1.0]}}}, "in_rev-vdW-DF2": {"apart": {"cyclo[CH2CH2CH2CHCHCH]*": "C to 1 Si", "chd*": "C to 1 Si (×2)", "H*": "H to 1 Si"}, "along_the_path": {"before": {"eV_against_the_top_on_the_structures_mesh": -0.8, "parting_C5–H6_Å": 1.11, "bonded": "C to 1 Si"}, "top": {"eV_against_the_top_on_the_structures_mesh": 0.0, "parting_C5–H6_Å": 1.82, "bonded": "H to 1 Si; C to 1 Si"}, "after": {"eV_against_the_top_on_the_structures_mesh": -0.09, "parting_C5–H6_Å": 2.73, "bonded": "H to 1 Si; C to 1 Si"}}, "at_the_top": {"bonds_to_the_slab_Å": {"H6–Si(s)": [1.58], "C14–Si(s)": [2.0]}, "own_bonds_Å": {"C1–C3": 1.39, "C3–C5": 1.4, "C5–C8": 1.5, "C8–C11": 1.54, "C1–C14": 1.46, "C11–C14": 1.53}, "bader_charge_e": -0.86, "bader_charges_e": {"C1": -0.05, "C3": -0.01, "C5": -0.04, "C8": 0.03, "C11": 0.05, "C14": -0.5}, "work_function_eV": {"clean": 4.63, "with_it": 4.0}, "largest_move_of_a_slab_atom_Å": 0.51, "wavenumbers_cm-1": "370i 70 85 105 170 187 255 331 431 521 536 555 670 718 751 800 821 884 910 946 955 988 1034 1065 1113 1133 1159 1209 1275 1308 1323 1366 1394 1414 1426 1465 1577 2768 2913 2928 2964 2965 3063 3074 3085", "structure_Å": "C1 0.00 0.00 2.42; H2 -0.35 -1.03 2.31; C3 -0.89 0.97 2.86; H4 -1.91 0.67 3.12; C5 -0.52 2.32 2.97; H6 -1.42 3.10 1.59; H7 -1.16 3.00 3.54; C8 0.87 2.75 2.62; H9 1.18 3.60 3.24; H10 0.88 3.14 1.58; C11 1.89 1.60 2.74; H12 2.85 1.91 2.30; H13 2.07 1.39 3.81; C14 1.39 0.30 2.09; H15 2.05 -0.55 2.32; Si(s) -1.64 3.41 0.06; Si(s) 1.51 0.31 0.09"}}, "run_times": ["a search for a fragment's poses with the learned potential PET-MAD (99 atoms): 731 s on 16 vCPUs (AMD EPYC).", "a search for a step's saddles with the learned potential PET-MAD (99 atoms): 2,099 s on 16 vCPUs (Intel Xeon).", "rev-vdW-DF2 search for a saddle and its ends in our DFT code, with the learned potential PET-MAD choosing the steps (99 atoms): 741 s on 16 vCPUs (AMD EPYC).", "rev-vdW-DF2 relaxation of a slab in our DFT code (84 atoms): 26 s on 16 vCPUs (AMD EPYC).", "rev-vdW-DF2 single point on a slab in our DFT code, with a search for lower electronic states, 3 runs (84 to 99 atoms): 16 to 222 s each on 16 vCPUs (AMD EPYC).", "r²SCAN+rVV10 single point on a slab in our DFT code, with a search for lower electronic states, 2 runs (84 to 99 atoms): 82 to 110 s each on 16 vCPUs (AMD EPYC).", "optB88-vdW single point on a slab in our DFT code, with a search for lower electronic states, 2 runs (84 to 99 atoms): 29 to 40 s each on 16 vCPUs (AMD EPYC).", "RPBE single point on a slab in our DFT code, with a search for lower electronic states, 2 runs (84 to 99 atoms): 19 to 33 s each on 16 vCPUs (AMD EPYC).", "searches for saddles and their ends with a learned potential, and not DFT (99 atoms): 19 s on one shared H100.", "rev-vdW-DF2 force constants of an adsorbate by finite differences in our DFT code, 3 runs (99 atoms): 364 to 515 s each on 16 vCPUs (AMD EPYC)."]}